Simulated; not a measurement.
{"formula": "LaNbO4", "space_group": "I4_1/a", "property": "relaxed structure and ground state", "method": {"name": "B3LYP", "program": "dft", "in_general": "The crystal is relaxed with density functional theory in a plane-wave PAW code, using B3LYP, a hybrid functional that was fitted to molecules, with a fifth of exact exchange, with spin. DFT starts from a learned potential's guess (PET-MAD or PET-OMat) where that lies near the starting structure, and from the starting structure too where the guess goes far. A few collinear magnetic orders are tried wherever a moment survives, and the relaxation keeps the starting symmetry unless such an order lowers it. All this is at 0 K, for perfectly ordered crystals, without zero-point energy, spin–orbit coupling, a Hubbard U or long-range dispersion forces. Here r²SCAN relaxes each crystal first and searches its magnetic orders. B3LYP then relaxes it again on a coarser k-mesh, and its energy is corrected to the usual mesh by the change that r²SCAN shows between the two. In HSE06, where we tested it, that leaves an error of about 2 meV per atom in an insulator, and up to 20 in a metal. Where both functionals give a crystal no moments and a gap of over 0.15 eV, and r²SCAN shows that the coarser mesh displaces its structure, that is corrected in the same way."}, "values": {"volume_Å3_per_atom": 14.59, "density_g_per_cm3": 5.61, "formation_energy_eV_per_atom": -3.479, "band_gap_eV": 6.11, "least_direct_gap_eV": 6.17, "magnetic_order": "none"}, "structure": {"origin_choice": 2, "cell": {"a": 5.448, "c": 11.799}, "sites": [["La", "4a", 0, 0.25, 0.125], ["Nb", "4b", 0, 0.25, 0.625], ["O", "16f", 0.1554, 0.0047, 0.709]], "relaxed_in": "B3LYP", "starting_structure": "a measured one from the Crystallography Open Database", "before_relaxation": {"space_group": "C2/c", "cell": {"a": 7.358, "b": 11.542, "c": 5.216, "beta": 130.93}, "sites": [["La", "4e", 0, 0.1294, 0.25], ["Nb", "4e", 0, 0.6037, 0.25], ["O", "8f", 0.1442, 0.2964, 0.6553], ["O", "8f", 0.2359, 0.4661, 0.1838]]}}, "measured": ["The calculation began from the structure of COD 1525401 (Physica Status Solidi, Sectio A: Applied Research 50, 695, 1978)."], "notes_on_the_results": {"notes": ["Relaxed LaNbO₄: space group I4_1/a, 12 atoms in the primitive cell, 14.59 Å³ per atom, 5.61 g/cm³", "The crystal began in space group C2/c with 12 atoms in the primitive cell, and ended within 0.03 Å of this higher symmetry.", "Neighbours: La has 8 O (4 at 2.54 and 4 at 2.55 Å) [LaO₈ triangular dodecahedron]. Nb has 4 O at 1.87 Å [NbO₄ tetrahedron, angles 106 to 116°]. O has 1 Nb at 1.87 Å and 2 La at 2.54 and 2.55 Å. The shortest La–Nb distance is 3.85 Å.", "Formation energy: −3.479 eV per atom, from double hcp La (space group P6_3/mmc), bcc Nb (space group Im-3m) and O₂ molecules.", "Magnetism: no moments.", "r²SCAN had relaxed the crystal to 13.99 Å³ per atom.", "Band gap (B3LYP): 6.11 eV, indirect, from a point near k = (0, 0, 0.67) to a point near k = (0.41, 0.53, 0.03). The least direct gap is 6.17 eV, at the zone-boundary point k = (0, 0, 1). On this structure r²SCAN's gap is 4.69 eV, and its least direct gap is 4.75 eV. Here k is in the reciprocal axes of the conventional cell."]}, "run_times": {"this_calculation": ["r²SCAN single point, 4 runs (12 atoms): from 5 s (3×3×3 k-mesh) to 14 s (200 k-points) on 4 vCPUs, summing to 39 s.", "r²SCAN relaxation (12 atoms, 60 k-points, 8 steps): 10 s on 4 vCPUs (Intel Xeon 6975P-C).", "B3LYP relaxation (12 atoms, 3×3×3 k-mesh, 7 steps): 21 s on 16 vCPUs (AMD EPYC).", "r²SCAN single point with band energies (12 atoms, 60 k-points, bands at 95 k-points): 7 s on 16 vCPUs (Intel Xeon).", "r²SCAN single point with band energies, 2 runs (12 atoms, 60 k-points): 9 s (bands at 30 k-points) and 11 s (bands at 54 k-points) on 4 vCPUs (Intel Xeon).", "B3LYP single point with band energies (12 atoms, 32 k-points, bands at 7 k-points): 12 s on 16 vCPUs (AMD EPYC).", "Together these used 15 vCPU-minutes."]}}